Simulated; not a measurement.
{"formula": "C14H14N8S4", "space_group": "P2_1/c", "property": "relaxed structure and formation energy", "method": {"name": "r²SCAN+rVV10", "program": "dft", "known_error": "On molecular and organic crystals with hydrogen in our tests, none with a Hubbard U, it put 14 formation energies 0.1 eV per atom below their measured enthalpies, and made volumes 5% too small, on average. Its competing phases and elements may have used any of our builds. Put on one zero, their energies agreed within 0.13 meV per atom in nine of ten, but about one magnetic run in fifty ended in another state."}, "notes": ["The hull is built from a list of measured and predicted phases of these elements, in the same method. Most of those were relaxed by a learned potential and then loosely by DFT, which in a few left the potential's cell as it was.", "The formation energy leaves out zero-point energy, which matters with so much hydrogen, and in our tests those of compounds rich in N–H bonds lay 0.06 to 0.19 eV per atom below their measured enthalpies.", "The cohesive energy is relative to free atoms, and not to free molecules.", "An organic compound can lie far above the hull and still keep, since its bonds change only over high barriers.", "The groups are judged by their atoms' distances, and leave out bonds to metals.", "A label such as C1 counts that element's sites, in the structure's order.", "The formation energy is relative to graphite, H₂ molecules, N₂ molecules and orthorhombic S₈.", "Our list of phases has no other structure of this formula, so none was compared.", "In a crystal of molecules, the gap in r²SCAN+rVV10 was typically 35 to 45% narrower than by G₀W₀ in our tests."], "values": {"formation_energy_eV_per_atom": 0.013, "energy_above_hull_meV_per_atom": 209, "cohesive_energy_eV_per_atom": 4.77, "band_gap_eV": 2.17, "gap_is_direct": true, "least_direct_gap_eV": 2.17, "density_g_per_cm3": 1.61, "volume_Å3_per_atom": 10.91, "magnetic_order": "none", "covalent_groups_of_non_metals_per_formula_unit": {"C2H3N3S2": 2, "C10H8N2": 1}, "dimensions_of_bonding": 0, "is_polar": false, "nearest_neighbours_Å": {"H–N": 1.02, "C–H": 1.08, "C–N": 1.31, "C–C": 1.38, "C–S": 1.68}, "neighbours": {"C1": "2 N at 1.31 and 1.34 Å (124° apart) and 1 S at 1.75 Å", "C2": "3 C (1 at 1.39, 1 at 1.40 and 1 at 1.48 Å)", "C3 and C4": "1 H at 1.08 Å and 2 C at 1.38 to 1.40 Å (C–C–C 119 to 120°)", "C5": "1 N at 1.33 Å and 2 S at 1.68 and 1.75 Å", "C6 and C7": "1 H at 1.09 Å, 1 N at 1.33 to 1.34 Å and 1 C at 1.38 Å (N–C–C 123°)", "H1, H3, H5 and H7": "1 C at 1.08 to 1.09 Å", "H2": "1 N at 1.02 Å, facing 1 N at 2.00 Å (N–H···N 169°)", "H4": "1 N at 1.02 Å, facing 1 S at 2.37 Å (N–H···S 161°)", "H6": "1 N at 1.06 Å, facing 1 N at 1.68 Å (N–H···N 178°)", "N1": "2 H at 1.02 Å (120° apart) and 1 C at 1.34 Å", "N2": "1 C at 1.31 Å and 1 N at 1.37 Å (C–N–N 110°)", "N3": "1 H at 1.06 Å, 1 C at 1.33 Å and 1 N at 1.37 Å (C–N–N 119°)", "N4": "2 C at 1.33 and 1.34 Å (118° apart)", "S1": "2 C at 1.75 Å (90° apart)", "S2": "1 C at 1.68 Å"}, "lowest_mixture_of_other_formulas": [{"formula": "C3H6N6", "space_group": "P2_1/c", "share_of_atoms": 0.375, "formation_energy_eV_per_atom": -0.23}, {"formula": "(NH4)2S5", "space_group": "P2_1/c", "share_of_atoms": 0.281, "formation_energy_eV_per_atom": -0.3, "structure_is_from": "the Materials Project"}, {"formula": "C", "share_of_atoms": 0.275}, {"formula": "(NH4)2S", "space_group": "Fm-3m", "share_of_atoms": 0.069, "formation_energy_eV_per_atom": -0.377, "structure_is_from": "OQMD"}], "energy_above_that_mixture_meV_per_atom": 209}, "structure": {"cell": {"a": 6.992, "b": 7.731, "c": 16.654, "beta": 104.21}, "sites": [["C", "4e", 0.0264, 0.0678, 0.1244], ["C", "4e", 0.0884, 0.5353, 0.9891], ["C", "4e", 0.1414, 0.0194, 0.4178], ["C", "4e", 0.2095, 0.66, 0.0377], ["C", "4e", 0.2555, 0.2109, 0.7003], ["C", "4e", 0.3051, 0.5511, 0.8974], ["C", "4e", 0.3693, 0.7246, 0.0121], ["H", "4e", 0.0558, 0.1155, 0.3775], ["H", "4e", 0.1443, 0.0809, 0.9642], ["H", "4e", 0.1827, 0.7091, 0.0948], ["H", "4e", 0.223, 0.0599, 0.8714], ["H", "4e", 0.3486, 0.5107, 0.8419], ["H", "4e", 0.3996, 0.228, 0.6016], ["H", "4e", 0.4622, 0.6772, 0.549], ["N", "4e", 0.1143, 0.0514, 0.9024], ["N", "4e", 0.1602, 0.1101, 0.085], ["N", "4e", 0.2837, 0.233, 0.1284], ["N", "4e", 0.4175, 0.6725, 0.943], ["S", "4e", 0.0503, 0.1792, 0.218], ["S", "4e", 0.3875, 0.0607, 0.763]], "relaxed_in": "r²SCAN+rVV10", "before_relaxation": {"source": "a measured one from the Crystallography Open Database", "space_group": "P2_1/c", "cell": {"a": 7.02, "b": 8.121, "c": 17.038, "beta": 103.14}, "sites": [["C", "4e", 0.0298, 0.0618, 0.1246], ["C", "4e", 0.0874, 0.5361, 0.9886], ["C", "4e", 0.1385, 0.0074, 0.4174], ["C", "4e", 0.2088, 0.6498, 0.0363], ["C", "4e", 0.258, 0.2305, 0.6998], ["C", "4e", 0.2999, 0.563, 0.8971], ["C", "4e", 0.3662, 0.715, 0.0113], ["H", "4e", 0.0638, 0.0841, 0.3832], ["H", "4e", 0.122, 0.0962, 0.9481], ["H", "4e", 0.1836, 0.6822, 0.0853], ["H", "4e", 0.1957, 0.0723, 0.8735], ["H", "4e", 0.3308, 0.5303, 0.8492], ["H", "4e", 0.3797, 0.2401, 0.6103], ["H", "4e", 0.444, 0.7085, 0.5447], ["N", "4e", 0.1132, 0.0489, 0.9022], ["N", "4e", 0.1604, 0.1036, 0.0845], ["N", "4e", 0.2852, 0.22, 0.1288], ["N", "4e", 0.4146, 0.6752, 0.9423], ["S", "4e", 0.0544, 0.1625, 0.2173], ["S", "4e", 0.3892, 0.0907, 0.7624]]}}, "measured": ["Measured at an unlisted temperature: a = 7.020 Å, b = 8.121 Å, c = 17.038 Å and β = 103.14° (Deng et al., Acta Crystallographica E, 2005; COD 2206178). The relaxed volume is 7.7% smaller. In the measured cell, the relaxed fractional coordinates put every atom but H within 0.25 Å of its measured place, and every H within 0.31 Å. A measured place of H is often rough, above all where it was found with X-rays, which hardly see H and put it too near the atom that it is bonded to."], "notes_on_the_results": {"notes": ["DFT reaches this structure both by itself and after a learned potential has taken the relaxation's first steps. No distortion of lower symmetry was looked for, except any that an order of spins or orbitals brings, so the crystal may be unstable against one.", "Its volume ends 8% smaller than in the measured structure from which it began. The calculation leaves out thermal and zero-point expansion.", "The strongest bonds, judged by their lengths, form separate C₁₀H₈N₂ and C₂H₃N₃S₂ groups, and the shortest contact between those is H–N at 1.68 Å. Between atoms other than H it is N–N at 2.75 Å.", "No moments survive from a start with parallel spins.", "The band gap is direct, at a point near k = (0.13, 0, 0.2). The valence bands are as high at Γ, to within 0.01 eV. The conduction bands are as low at a point near k = (0.2, 0, −0.53), to within 0.01 eV. Here k is in the reciprocal axes of the conventional cell."]}, "run_times": {"relaxation_and_ground_state": ["The learned potential PET-MAD, first guess at the structure, which DFT may not use (80 atoms): 44 s on 4 vCPUs (AMD EPYC).", "r²SCAN+rVV10 single point, 2 runs (80 atoms, 12 k-points, spin-polarised): 11 to 17 s each on 16 vCPUs.", "r²SCAN+rVV10 relaxation, 5 runs (80 atoms): from 16 s (12 k-points, 2 steps) to 51 s (12 k-points, 15 steps) on 16 vCPUs (Intel Xeon), summing to 2.3 min.", "r²SCAN+rVV10 single point with band energies, 2 runs (80 atoms, 12 k-points): 14 s (bands at 18 k-points) and 33 s (bands at 41 k-points) on 16 vCPUs (Intel Xeon).", "Together these used 59 vCPU-minutes."]}}